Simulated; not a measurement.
{"formula": "Zr3Ge", "space_group": "P4_2/n", "property": "dilute substitutional solute", "of": {"solute": "In"}, "method": {"name": "r²SCAN supercell, relaxed in a fixed cell and corrected for its strain", "program": "dft", "known_error": "In pure non-magnetic metals, plain r²SCAN missed 22 measured heats of solution by 0.13 eV on average and up to 0.5, 32 changes of volume by 0.6 Å³ and up to 3.8, with transition metals' the worst, and 18 bindings with a vacancy by 0.07 eV and up to 0.2, and all three heats at saturation were 0.3 to 0.7 eV too high; no compound was checked."}, "notes": ["One atom of In took the place of one of Ge or Zr in a supercell of 64 atoms that repeats every 11.0 Å, and the atoms were relaxed in the fixed cell. Each of four unlike sites was calculated.", "An element's sites are numbered in the order in which the structure lists them."], "structure": {"origin_choice": 2, "cell": {"a": 11.108, "c": 5.475}, "sites": [["Zr", "8g", 0.0342, 0.5701, 0.2425], ["Zr", "8g", 0.1106, 0.2229, 0.0287], ["Zr", "8g", 0.1434, 0.6682, 0.7174], ["Ge", "8g", 0.0454, 0.2083, 0.5371]], "relaxed_in": "r²SCAN", "starting_structure": "a calculated one from the Materials Project"}, "values": {"replaces": "Ge", "heat_of_solution_from_its_element_eV": -0.43, "chemical_potential_of_the_replaced_atom_for_that_heat_from_its_element_eV": -2.42, "heat_of_solution_at_saturation_eV": 0.76, "change_of_volume_Å3_per_solute_atom": 9.4}, "ground_state": {"method": "r²SCAN", "program": "dft", "energy_above_hull_meV_per_atom": 8, "magnetic_order": "none"}, "notes_on_the_results": {"notes": ["Its heat of solution on Ge is −0.43 eV, counted from tetragonal In (space group I4/mmm), so dissolving it gives off heat. That is for the growth of the host that favours the solute most, with a chemical potential, counted from the element at 0 K, of −2.42 eV for Ge, in equilibrium with elemental Zr and solid Zr₂Ge (structure by analogy). The heat would be 0.08 eV on Zr1, 0.31 eV on Zr3 and 1.10 eV on Zr2, in the growth that favours each. At saturation the heat on Ge is 0.76 eV, with chemical potentials, counted from the elements at 0 K, of −1.19 eV for In and −2.42 eV for Ge, in equilibrium with elemental Zr, solid Zr₂Ge (structure by analogy) and solid Zr₃In from the Materials Project. That heat depends on how stable solid Zr₂Ge really is, for which only a predicted structure was used. The higher the heat at saturation, the less dissolves.", "With the In on Ge, relaxing moves the nearest atoms: 9 Zr by 0.08 Å outwards on average. The In ends 0.04 Å off the site, and as nearest neighbours has 9 Zr at 2.87 to 3.02 Å. By the cell's stress and the host's bulk modulus, each atom of In would swell the crystal by 9.4 Å³, or 45% of a mean atom's volume. For the fixed cell's strain, 0.02 eV has been taken off its energy there. This state has no moments, and no run started with one on the solute.", "On Zr1 the In would change the volume by −0.5 Å³, and has 3 Ge at 2.85 to 3.18 Å and 9 Zr at 3.06 to 3.41 Å. On Zr3 it would change the volume by +0.0 Å³, and has 2 Ge at 2.87 to 3.11 Å and 7 Zr at 3.00 to 3.43 Å. On Zr2 it would change the volume by +1.3 Å³, and has 4 Ge at 2.89 to 2.95 Å and 8 Zr at 3.08 to 3.42 Å.", "No site between the atoms was calculated. Each cell was relaxed again after the In had been pushed 0.3 Å off its place, so that no symmetry could hold it. That gained no more than 0.02 eV. A lower form may still have been missed. Zero-point motion and the entropy of vibrations are left out."]}, "run_times": {"this_property": ["Choice of a supercell: 3 s on 16 vCPUs (Intel Xeon).", "r²SCAN single point (32 atoms, 216 k-points): 95 s on 4 vCPUs (Intel Xeon 6975P-C).", "r²SCAN single point, 9 runs: from 29 s (32 atoms, 216 k-points) to 18 min (64 atoms, 3×3×3 k-mesh, spin-polarised) on 16 vCPUs (AMD EPYC), summing to 74 min.", "r²SCAN single point (64 atoms, 108 k-points, spin-polarised): 16 min on 32 vCPUs (AMD EPYC).", "r²SCAN relaxation in a fixed cell, 13 runs (64 atoms, 3×3×3 k-mesh): from 1.8 min (4 steps) to 14 min (spin-polarised, 4 steps) on 16 vCPUs (AMD EPYC), summing to 54 min.", "Together these used 43 vCPU-hours.", "Its runs, timed or not, include those on the perfect crystal, but not any shared ones behind its elements' energies and its competing phases."]}}